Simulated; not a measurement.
{"formula": "Ca4SiN4", "space_group": "P2_1/c", "property": "infrared spectrum", "method": {"name": "r²SCAN, from the harmonic vibrations at Γ and the Born charges", "program": "dft", "known_error": "In our tests of r²SCAN on 200 measured infrared and Raman lines of 41 crystals, half of the frequencies were within 1.6% and nine in ten within 7%, soft ones worst, but no intensity was compared with a measurement."}, "notes": ["By symmetry, the optical modes are 27Ag + 27Bg, seen in Raman spectra alone; and 26Au + 25Bu, seen in infrared spectra alone.", "Only a few kinds of bond are examined in naming a mode's motion, so it may also stretch others.", "The lines are at their harmonic, transverse frequencies. Stability away from Γ wasn't calculated. Intensities are areas, averaged over directions and for a mole of the formula as it's written. A relative one has the largest as 100, and is null where symmetry forbids the line. Brackets give the direction of the field that is absorbed. Only the main shares of the kinetic energy are given.", "The remaining notes are on the crystal's structure and ground state.", "The gap in r²SCAN is typically 20 to 30% too narrow, by our tests."], "caution": "The crystal's structure or ground state is in some doubt; see the notes after the results.", "structure": {"cell": {"a": 9.138, "b": 5.958, "c": 10.952, "beta": 116.29}, "sites": [["Ca", "4e", 0.0459, 0.0805, 0.3787], ["Ca", "4e", 0.149, 0.0776, 0.154], ["Ca", "4e", 0.3548, 0.6514, 0.2317], ["Ca", "4e", 0.4194, 0.244, 0.4563], ["Si", "4e", 0.233, 0.6464, 0.4516], ["N", "4e", 0.0941, 0.7458, 0.5114], ["N", "4e", 0.1626, 0.0684, 0.8256], ["N", "4e", 0.3001, 0.621, 0.8885], ["N", "4e", 0.3984, 0.5306, 0.6047]], "relaxed_in": "r²SCAN", "starting_structure": "a measured one from the Crystallography Open Database"}, "values": {"infrared_active_lines": 51, "strongest_line_cm-1": 621, "its_intensity_km_per_mol": 952, "total_intensity_km_per_mol": 9471, "highest_polar_longitudinal_frequency_cm-1": 808, "lines": [{"frequency_cm-1": 88, "symmetry": "Bu (⊥ b)", "relative_intensity": 3, "raman_active": false, "kinetic_energy": "Ca 64%, N 23%"}, {"frequency_cm-1": 92, "symmetry": "Au (∥ b)", "relative_intensity": 0, "raman_active": false, "kinetic_energy": "Ca 84%"}, {"frequency_cm-1": 109, "symmetry": "Ag", "relative_intensity": null, "raman_active": true, "kinetic_energy": "Ca 85%"}, {"frequency_cm-1": 116, "symmetry": "Bg", "relative_intensity": null, "raman_active": true, "kinetic_energy": "Ca 82%"}, {"frequency_cm-1": 119, "symmetry": "Au (∥ b)", "relative_intensity": 0, "raman_active": false, "kinetic_energy": "Ca 77%, N 18%"}, {"frequency_cm-1": 124, "symmetry": "Bu (⊥ b)", "relative_intensity": 2, "raman_active": false, "kinetic_energy": "Ca 97%"}, {"frequency_cm-1": 127, "symmetry": "Ag", "relative_intensity": null, "raman_active": true, "kinetic_energy": "Ca 80%, N 18%"}, {"frequency_cm-1": 138, "symmetry": "Bg", "relative_intensity": null, "raman_active": true, "kinetic_energy": "Ca 97%"}, {"frequency_cm-1": 147, "symmetry": "Bu (⊥ b)", "relative_intensity": 3, "raman_active": false, "kinetic_energy": "Ca 81%, N 17%"}, {"frequency_cm-1": 149, "symmetry": "Bg", "relative_intensity": null, "raman_active": true, "kinetic_energy": "Ca 91%"}, {"frequency_cm-1": 151, "symmetry": "Ag", "relative_intensity": null, "raman_active": true, "kinetic_energy": "Ca 78%, N 17%"}, {"frequency_cm-1": 155, "symmetry": "Au (∥ b)", "relative_intensity": 0, "raman_active": false, "kinetic_energy": "Ca 80%"}, {"frequency_cm-1": 158, "symmetry": "Au (∥ b)", "relative_intensity": 0, "raman_active": false, "kinetic_energy": "Ca 72%, N 18%"}, {"frequency_cm-1": 162, "symmetry": "Bu (⊥ b)", "relative_intensity": 20, "raman_active": false, "kinetic_energy": "Ca 70%, N 28%"}, {"frequency_cm-1": 168, "symmetry": "Ag", "relative_intensity": null, "raman_active": true, "kinetic_energy": "Ca 71%, N 17%"}, {"frequency_cm-1": 172, "symmetry": "Bg", "relative_intensity": null, "raman_active": true, "kinetic_energy": "Ca 88%"}, {"frequency_cm-1": 179, "symmetry": "Au (∥ b)", "relative_intensity": 2, "raman_active": false, "kinetic_energy": "Ca 87%"}, {"frequency_cm-1": 180, "symmetry": "Ag", "relative_intensity": null, "raman_active": true, "kinetic_energy": "Ca 88%"}, {"frequency_cm-1": 185, "symmetry": "Au (∥ b)", "relative_intensity": 2, "raman_active": false, "kinetic_energy": "Ca 85%"}, {"frequency_cm-1": 187, "symmetry": "Bu (⊥ b)", "relative_intensity": 15, "raman_active": false, "kinetic_energy": "Ca 87%"}, {"frequency_cm-1": 187, "symmetry": "Bg", "relative_intensity": null, "raman_active": true, "kinetic_energy": "Ca 77%, N 16%"}, {"frequency_cm-1": 192, "symmetry": "Ag", "relative_intensity": null, "raman_active": true, "kinetic_energy": "Ca 72%, N 16%"}, {"frequency_cm-1": 194, "symmetry": "Au (∥ b)", "relative_intensity": 8, "raman_active": false, "kinetic_energy": "Ca 87%"}, {"frequency_cm-1": 202, "symmetry": "Bg", "relative_intensity": null, "raman_active": true, "kinetic_energy": "Ca 63%, N 22%"}, {"frequency_cm-1": 205, "symmetry": "Ag", "relative_intensity": null, "raman_active": true, "kinetic_energy": "Ca 89%"}, {"frequency_cm-1": 216, "symmetry": "Bu (⊥ b)", "relative_intensity": 14, "raman_active": false, "kinetic_energy": "Ca 82%"}, {"frequency_cm-1": 223, "symmetry": "Bg", "relative_intensity": null, "raman_active": true, "kinetic_energy": "Ca 62%, N 30%"}, {"frequency_cm-1": 223, "symmetry": "Au (∥ b)", "relative_intensity": 3, "raman_active": false, "kinetic_energy": "Ca 91%"}, {"frequency_cm-1": 228, "symmetry": "Bu (⊥ b)", "relative_intensity": 2, "raman_active": false, "kinetic_energy": "Ca 96%"}, {"frequency_cm-1": 229, "symmetry": "Ag", "relative_intensity": null, "raman_active": true, "kinetic_energy": "Ca 91%"}, {"frequency_cm-1": 230, "symmetry": "Bg", "relative_intensity": null, "raman_active": true, "kinetic_energy": "Ca 96%"}, {"frequency_cm-1": 247, "symmetry": "Au (∥ b)", "relative_intensity": 0, "raman_active": false, "kinetic_energy": "Ca 84%"}, {"frequency_cm-1": 250, "symmetry": "Ag", "relative_intensity": null, "raman_active": true, "kinetic_energy": "N 45%, Ca 40%"}, {"frequency_cm-1": 251, "symmetry": "Bg", "relative_intensity": null, "raman_active": true, "kinetic_energy": "Ca 80%, N 17%"}, {"frequency_cm-1": 255, "symmetry": "Ag", "relative_intensity": null, "raman_active": true, "kinetic_energy": "Ca 90%"}, {"frequency_cm-1": 256, "symmetry": "Au (∥ b)", "relative_intensity": 3, "raman_active": false, "kinetic_energy": "Ca 78%, N 16%"}, {"frequency_cm-1": 259, "symmetry": "Bg", "relative_intensity": null, "raman_active": true, "kinetic_energy": "Ca 83%"}, {"frequency_cm-1": 265, "symmetry": "Bg", "relative_intensity": null, "raman_active": true, "kinetic_energy": "Ca 54%, N 25%, Si 21%"}, {"frequency_cm-1": 267, "symmetry": "Bu (⊥ b)", "relative_intensity": 26, "raman_active": false, "kinetic_energy": "Ca 71%, N 24%"}, {"frequency_cm-1": 268, "symmetry": "Ag", "relative_intensity": null, "raman_active": true, "kinetic_energy": "Ca 88%"}, {"frequency_cm-1": 272, "symmetry": "Ag", "relative_intensity": null, "raman_active": true, "kinetic_energy": "Ca 71%, N 23%"}, {"frequency_cm-1": 272, "symmetry": "Bu (⊥ b)", "relative_intensity": 17, "raman_active": false, "kinetic_energy": "Ca 70%, N 17%"}, {"frequency_cm-1": 274, "symmetry": "Bu (⊥ b)", "relative_intensity": 52, "raman_active": false, "kinetic_energy": "Ca 60%, N 38%"}, {"frequency_cm-1": 276, "symmetry": "Au (∥ b)", "relative_intensity": 6, "raman_active": false, "kinetic_energy": "Ca 48%, N 47%"}, {"frequency_cm-1": 282, "symmetry": "Ag", "relative_intensity": null, "raman_active": true, "kinetic_energy": "N 51%, Ca 47%"}, {"frequency_cm-1": 283, "symmetry": "Bu (⊥ b)", "relative_intensity": 7, "raman_active": false, "kinetic_energy": "Ca 60%, N 38%"}, {"frequency_cm-1": 287, "symmetry": "Bg", "relative_intensity": null, "raman_active": true, "kinetic_energy": "N 46%, Ca 41%"}, {"frequency_cm-1": 290, "symmetry": "Au (∥ b)", "relative_intensity": 0, "raman_active": false, "kinetic_energy": "Ca 54%, N 39%"}, {"frequency_cm-1": 293, "symmetry": "Au (∥ b)", "relative_intensity": 38, "raman_active": false, "kinetic_energy": "Ca 46%, N 42%"}, {"frequency_cm-1": 296, "symmetry": "Bg", "relative_intensity": null, "raman_active": true, "kinetic_energy": "Ca 54%, N 40%"}, {"frequency_cm-1": 297, "symmetry": "Bu (⊥ b)", "relative_intensity": 9, "raman_active": false, "kinetic_energy": "Ca 80%"}, {"frequency_cm-1": 308, "symmetry": "Bg", "relative_intensity": null, "raman_active": true, "kinetic_energy": "Ca 64%, N 27%"}, {"frequency_cm-1": 308, "symmetry": "Bu (⊥ b)", "relative_intensity": 51, "raman_active": false, "kinetic_energy": "Ca 59%, N 31%"}, {"frequency_cm-1": 311, "symmetry": "Ag", "relative_intensity": null, "raman_active": true, "kinetic_energy": "N 37%, Ca 32%, Si 30%", "motion": "shifts SiN₄ groups"}, {"frequency_cm-1": 318, "symmetry": "Ag", "relative_intensity": null, "raman_active": true, "kinetic_energy": "Ca 85%"}, {"frequency_cm-1": 324, "symmetry": "Bg", "relative_intensity": null, "raman_active": true, "kinetic_energy": "Ca 66%, N 30%"}, {"frequency_cm-1": 329, "symmetry": "Au (∥ b)", "relative_intensity": 46, "raman_active": false, "kinetic_energy": "Ca 52%, N 33%"}, {"frequency_cm-1": 329, "symmetry": "Bu (⊥ b)", "relative_intensity": 69, "raman_active": false, "kinetic_energy": "N 57%, Ca 37%"}, {"frequency_cm-1": 340, "symmetry": "Bg", "relative_intensity": null, "raman_active": true, "kinetic_energy": "N 56%, Ca 33%"}, {"frequency_cm-1": 343, "symmetry": "Ag", "relative_intensity": null, "raman_active": true, "kinetic_energy": "N 56%, Ca 31%"}, {"frequency_cm-1": 343, "symmetry": "Au (∥ b)", "relative_intensity": 0, "raman_active": false, "kinetic_energy": "N 63%, Ca 26%"}, {"frequency_cm-1": 356, "symmetry": "Au (∥ b)", "relative_intensity": 29, "raman_active": false, "kinetic_energy": "Ca 46%, N 38%, Si 16%"}, {"frequency_cm-1": 357, "symmetry": "Bu (⊥ b)", "relative_intensity": 23, "raman_active": false, "kinetic_energy": "N 69%, Ca 22%"}, {"frequency_cm-1": 367, "symmetry": "Bg", "relative_intensity": null, "raman_active": true, "kinetic_energy": "N 73%, Ca 17%", "motion": "turns SiN₄ groups"}, {"frequency_cm-1": 368, "symmetry": "Au (∥ b)", "relative_intensity": 1, "raman_active": false, "kinetic_energy": "N 83%, Ca 15%", "motion": "turns SiN₄ groups"}, {"frequency_cm-1": 369, "symmetry": "Ag", "relative_intensity": null, "raman_active": true, "kinetic_energy": "N 67%, Ca 25%"}, {"frequency_cm-1": 373, "symmetry": "Ag", "relative_intensity": null, "raman_active": true, "kinetic_energy": "N 73%, Ca 21%", "motion": "turns SiN₄ groups"}, {"frequency_cm-1": 374, "symmetry": "Bg", "relative_intensity": null, "raman_active": true, "kinetic_energy": "N 64%, Ca 29%"}, {"frequency_cm-1": 376, "symmetry": "Bu (⊥ b)", "relative_intensity": 3, "raman_active": false, "kinetic_energy": "N 90%", "motion": "turns SiN₄ groups"}, {"frequency_cm-1": 399, "symmetry": "Au (∥ b)", "relative_intensity": 0, "raman_active": false, "kinetic_energy": "N 85%", "motion": "bends SiN₄ groups"}, {"frequency_cm-1": 411, "symmetry": "Ag", "relative_intensity": null, "raman_active": true, "kinetic_energy": "N 93%", "motion": "bends SiN₄ groups"}, {"frequency_cm-1": 423, "symmetry": "Bg", "relative_intensity": null, "raman_active": true, "kinetic_energy": "N 93%", "motion": "bends SiN₄ groups"}, {"frequency_cm-1": 448, "symmetry": "Bu (⊥ b)", "relative_intensity": 2, "raman_active": false, "kinetic_energy": "N 86%", "motion": "bends SiN₄ groups"}, {"frequency_cm-1": 478, "symmetry": "Au (∥ b)", "relative_intensity": 4, "raman_active": false, "kinetic_energy": "N 92%", "motion": "bends SiN₄ groups"}, {"frequency_cm-1": 483, "symmetry": "Ag", "relative_intensity": null, "raman_active": true, "kinetic_energy": "N 90%", "motion": "bends SiN₄ groups"}, {"frequency_cm-1": 487, "symmetry": "Bu (⊥ b)", "relative_intensity": 15, "raman_active": false, "kinetic_energy": "N 83%", "motion": "bends SiN₄ groups"}, {"frequency_cm-1": 491, "symmetry": "Bg", "relative_intensity": null, "raman_active": true, "kinetic_energy": "N 84%", "motion": "bends SiN₄ groups"}, {"frequency_cm-1": 510, "symmetry": "Au (∥ b)", "relative_intensity": 6, "raman_active": false, "kinetic_energy": "N 79%, Si 18%", "motion": "bends SiN₄ groups"}, {"frequency_cm-1": 511, "symmetry": "Ag", "relative_intensity": null, "raman_active": true, "kinetic_energy": "N 87%", "motion": "bends SiN₄ groups"}, {"frequency_cm-1": 528, "symmetry": "Bu (⊥ b)", "relative_intensity": 16, "raman_active": false, "kinetic_energy": "N 72%, Si 26%", "motion": "bends SiN₄ groups"}, {"frequency_cm-1": 533, "symmetry": "Bu (⊥ b)", "relative_intensity": 3, "raman_active": false, "kinetic_energy": "N 79%, Si 17%", "motion": "bends SiN₄ groups"}, {"frequency_cm-1": 540, "symmetry": "Bg", "relative_intensity": null, "raman_active": true, "kinetic_energy": "N 86%", "motion": "bends SiN₄ groups"}, {"frequency_cm-1": 548, "symmetry": "Bu (⊥ b)", "relative_intensity": 78, "raman_active": false, "kinetic_energy": "N 65%, Si 32%", "motion": "bends SiN₄ groups"}, {"frequency_cm-1": 549, "symmetry": "Ag", "relative_intensity": null, "raman_active": true, "kinetic_energy": "N 80%, Si 18%", "motion": "bends SiN₄ groups"}, {"frequency_cm-1": 549, "symmetry": "Au (∥ b)", "relative_intensity": 51, "raman_active": false, "kinetic_energy": "N 65%, Si 32%", "motion": "bends SiN₄ groups"}, {"frequency_cm-1": 555, "symmetry": "Bg", "relative_intensity": null, "raman_active": true, "kinetic_energy": "N 77%, Si 19%", "motion": "bends SiN₄ groups"}, {"frequency_cm-1": 556, "symmetry": "Ag", "relative_intensity": null, "raman_active": true, "kinetic_energy": "N 78%, Si 20%", "motion": "bends SiN₄ groups"}, {"frequency_cm-1": 561, "symmetry": "Bg", "relative_intensity": null, "raman_active": true, "kinetic_energy": "N 77%, Si 20%", "motion": "bends SiN₄ groups"}, {"frequency_cm-1": 566, "symmetry": "Au (∥ b)", "relative_intensity": 10, "raman_active": false, "kinetic_energy": "N 90%", "motion": "bends SiN₄ groups"}, {"frequency_cm-1": 621, "symmetry": "Bu (⊥ b)", "relative_intensity": 100, "raman_active": false, "kinetic_energy": "N 72%, Si 27%", "motion": "stretches Si–N antisymmetrically"}, {"frequency_cm-1": 624, "symmetry": "Bg", "relative_intensity": null, "raman_active": true, "kinetic_energy": "N 73%, Si 26%", "motion": "stretches Si–N antisymmetrically"}, {"frequency_cm-1": 642, "symmetry": "Ag", "relative_intensity": null, "raman_active": true, "kinetic_energy": "N 69%, Si 30%", "motion": "stretches Si–N antisymmetrically"}, {"frequency_cm-1": 654, "symmetry": "Au (∥ b)", "relative_intensity": 7, "raman_active": false, "kinetic_energy": "N 68%, Si 31%", "motion": "stretches Si–N antisymmetrically"}, {"frequency_cm-1": 688, "symmetry": "Au (∥ b)", "relative_intensity": 75, "raman_active": false, "kinetic_energy": "N 67%, Si 33%", "motion": "stretches Si–N antisymmetrically"}, {"frequency_cm-1": 689, "symmetry": "Bu (⊥ b)", "relative_intensity": 15, "raman_active": false, "kinetic_energy": "N 60%, Si 40%", "motion": "stretches Si–N antisymmetrically"}, {"frequency_cm-1": 693, "symmetry": "Ag", "relative_intensity": null, "raman_active": true, "kinetic_energy": "N 63%, Si 36%", "motion": "stretches Si–N antisymmetrically"}, {"frequency_cm-1": 706, "symmetry": "Bg", "relative_intensity": null, "raman_active": true, "kinetic_energy": "N 65%, Si 33%", "motion": "stretches Si–N antisymmetrically"}, {"frequency_cm-1": 724, "symmetry": "Bu (⊥ b)", "relative_intensity": 75, "raman_active": false, "kinetic_energy": "N 74%, Si 25%", "motion": "stretches Si–N"}, {"frequency_cm-1": 729, "symmetry": "Ag", "relative_intensity": null, "raman_active": true, "kinetic_energy": "N 84%, Si 16%", "motion": "stretches Si–N"}, {"frequency_cm-1": 740, "symmetry": "Bg", "relative_intensity": null, "raman_active": true, "kinetic_energy": "N 91%", "motion": "stretches Si–N"}, {"frequency_cm-1": 743, "symmetry": "Au (∥ b)", "relative_intensity": 24, "raman_active": false, "kinetic_energy": "N 80%, Si 19%", "motion": "stretches Si–N"}, {"frequency_cm-1": 750, "symmetry": "Bu (⊥ b)", "relative_intensity": 45, "raman_active": false, "kinetic_energy": "N 86%", "motion": "stretches Si–N"}, {"frequency_cm-1": 761, "symmetry": "Ag", "relative_intensity": null, "raman_active": true, "kinetic_energy": "N 69%, Si 30%", "motion": "stretches Si–N antisymmetrically"}, {"frequency_cm-1": 769, "symmetry": "Au (∥ b)", "relative_intensity": 11, "raman_active": false, "kinetic_energy": "N 72%, Si 26%", "motion": "stretches Si–N antisymmetrically"}, {"frequency_cm-1": 776, "symmetry": "Bg", "relative_intensity": null, "raman_active": true, "kinetic_energy": "N 61%, Si 38%", "motion": "stretches Si–N antisymmetrically"}]}, "ground_state": {"method": "r²SCAN", "program": "dft", "energy_above_hull_meV_per_atom": 0, "magnetic_order": "none"}, "notes_on_the_results": {"notes": ["The Born charges, as means over directions and each element's atoms, are 2.22 for Ca, 2.70 for Si and −2.90 for N. A line's dipole needn't follow from the mean Born charges, since their principal values run from 1.55 to 2.82 for Ca and from −3.60 to −2.28 for N.", "The remaining notes are on the crystal's structure and ground state.", "Learned potentials relaxed some other structures of this formula and put them higher, and DFT didn't calculate them, so one may still be lower."]}, "run_times": {"this_property": ["r²SCAN DFPT Γ-point phonons, permittivity and Born charges with their ground state (36 atoms, 36 k-points, further k-points of its own for the field's response): 1.9 min on 16 vCPUs (AMD EPYC)."]}}